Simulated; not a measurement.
{"formula": "C10H14ClMnN5O5", "space_group": "P-1", "property": "refractive index and optical absorption", "method": {"name": "r²SCAN+rVV10 by independent particles, moved to HSE06's gap, without excitons, local fields, phonons or spin–orbit coupling", "program": "dft", "known_error": "We have no test on magnets, and in our tests on 54 other crystals with direct gaps over 1.2 eV, it missed the refractive index measured below the gap by 3% on average."}, "notes": ["In a magnet one shift for all transitions is crude, and those within an ion's own shell, which colour many such crystals, are missing. Local fields would lower the index and the absorption most for light polarised perpendicular to its chains.", "The onsets share the error of HSE06's gap. We have no test on such magnets, and in our tests on 44 magnetic insulators of 3d metals HSE06 missed the measured gap by 0.7 eV on average.", "The remaining notes are on the crystal's structure and ground state.", "r²SCAN makes azides too stable beside N₂. So an azide can seem stable though the real one would release energy by giving off N₂.", "Without a U, the gap in r²SCAN+rVV10 of a compound with moments on an open d shell can be several times too narrow.", "r²SCAN+rVV10 can choose the wrong magnetic order, or give one to a crystal that really has none."], "caution": "Some of these results are doubtful; see the notes after them.", "structure": {"cell": {"a": 6.757, "b": 10.376, "c": 10.858, "alpha": 67.37, "beta": 76.31, "gamma": 83.92}, "sites": [["Mn", "2i", 0.1996, 0.2726, 0.9079], ["C", "2i", 0.2301, 0.7974, 0.3093], ["C", "2i", 0.2348, 0.9027, 0.356], ["C", "2i", 0.2413, 0.1237, 0.4656], ["C", "2i", 0.2461, 0.8718, 0.4918], ["C", "2i", 0.2499, 0.2239, 0.5181], ["C", "2i", 0.2477, 0.6272, 0.5252], ["C", "2i", 0.2522, 0.981, 0.5453], ["C", "2i", 0.2527, 0.7299, 0.5751], ["C", "2i", 0.2744, 0.9471, 0.6792], ["C", "2i", 0.2866, 0.0498, 0.7273], ["O", "2i", 0.0635, 0.587, 0.1411], ["O", "2i", 0.2351, 0.5619, 0.3473], ["O", "2i", 0.2854, 0.284, 0.6949], ["O", "2i", 0.3887, 0.6557, 0.9041], ["O", "2i", 0.3996, 0.4452, 0.8207], ["N", "1a", 0, 0, 0], ["N", "1d", 0.5, 0, 0], ["N", "2i", 0.0286, 0.8789, 0.0456], ["N", "2i", 0.2359, 0.6618, 0.3936], ["N", "2i", 0.2724, 0.1867, 0.6484], ["N", "2i", 0.4255, 0.1115, 0.9805], ["H", "2i", 0.0663, 0.4905, 0.1451], ["H", "2i", 0.1153, 0.5832, 0.2204], ["H", "2i", 0.2194, 0.8147, 0.2063], ["H", "2i", 0.2281, 1.0091, 0.2837], ["H", "2i", 0.2237, 0.161, 0.3608], ["H", "2i", 0.241, 0.3355, 0.4621], ["H", "2i", 0.2537, 0.5163, 0.5845], ["H", "2i", 0.2608, 0.6959, 0.6812], ["H", "2i", 0.2876, 0.8407, 0.7495], ["H", "2i", 0.2853, 0.6467, 0.9867], ["H", "2i", 0.3114, 0.0286, 0.8276], ["H", "2i", 0.401, 0.5185, 0.8581], ["H", "2i", 0.4681, 0.5555, 0.241], ["H", "2i", 0.5174, 0.6741, 0.9191], ["Cl", "2i", 0.1281, 0.2937, 0.1357]], "relaxed_in": "r²SCAN+rVV10", "starting_structure": "a measured one from the Crystallography Open Database"}, "values": {"refractive_index_at_long_wavelengths": 1.88, "electronic_permittivity": 3.55, "refractive_index_at_589_nm": 2.0, "refractive_index_at_589_nm_by_polarisation": {"nearly perpendicular to the bc plane": 1.58, "at 41° from c": 1.87, "at 18° from b": 2.45}, "birefringence_at_long_wavelengths": 0.661, "birefringence_at_589_nm": 0.867, "abbe_number": null, "onset_of_direct_absorption_at_1_per_μm_eV": 2.58, "onset_above_band_gap_eV": 0.01, "onset_of_direct_absorption_at_10_per_μm_eV": 3.51, "direct_absorption_at_589_nm_per_μm": 0, "efficiency_of_an_ideal_solar_cell_0.5_μm_thick_by_direct_absorption_percent": 8.5}, "ground_state": {"method": "r²SCAN+rVV10", "program": "dft", "energy_above_hull_meV_per_atom": 310, "magnetic_order": "antiferromagnetic"}, "notes_on_the_results": {"notes": ["Every transition is moved up by 1.28 eV, which makes the least direct gap 2.58 eV, as in HSE06. That is also its band gap, to within 0.02 eV.", "The transition across r²SCAN+rVV10's least direct gap, at Γ, is weak: its Kane energy 2|p|²/m is 0.03 eV, as a mean over polarisations. The first transition at that point whose mean Kane energy is 1 eV or more lies 1.60 eV higher.", "Some polarisation reaches 1 per μm at 2.58 eV, but from 3.05 to 3.47 eV none does, and only at 3.79 eV do they all. The first polarisation lies at 27° from c and the last perpendicular to the bc plane, 78° apart. In between, the strongest absorption falls back to 0.00 per μm, at 3.19 eV.", "Up to 10 eV, the mean ε₂, smoothed by 0.1 eV, has 7 peaks, of which the lowest in energy and the most prominent are 0.89 at 2.7 eV, 3.7 at 3.7 eV, 4.3 at 4.2 eV and 3.7 at 6.0 eV.", "The mean index rises by 0.2795 from 656 to 486 nm, for an Abbe number of 3.6, which doesn't count, since the crystal absorbs at or near those wavelengths.", "Sunlight (AM1.5G) offers 5.4 mA/cm² above the band gap of 2.57 eV, of which a film 500 nm thick on a mirror, with no reflection at its front, absorbs 4.1. With only the radiative loss of a perfect absorber with that gap, a film's efficiency would be 8.5%.", "A weaker band lies below the main absorption, and the onset at 1 per μm may be either's.", "The remaining notes are on the crystal's structure and ground state.", "Its volume ends 6% smaller than in the measured structure from which it began. The calculation leaves out thermal and zero-point expansion."]}, "run_times": {"this_property": ["HSE06 single point with band energies (72 atoms, 12 k-points, bands at 7 k-points, spin-polarised): 2.1 min on 32 vCPUs (AMD EPYC).", "r²SCAN+rVV10 single point with independent-particle optics (72 atoms, 72 k-points, 36-point k-mesh for the optics, 310 bands, k·p interpolation between the k-points, spin-polarised): 6.7 min on 16 vCPUs (AMD EPYC).", "r²SCAN+rVV10 single point with independent-particle optics (72 atoms, 72 k-points, 1 k-point for the optics, 96 empty bands, spin-polarised): 7.1 min on 16 vCPUs (AMD EPYC).", "Together these used 4.8 vCPU-hours."]}}